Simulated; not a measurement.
{"formula": "Sc2Ir3Al", "space_group": "P6_3/mmc", "property": "Mössbauer parameters", "of": {"nucleus": "193Ir"}, "method": {"name": "r²SCAN", "program": "dft", "known_error": "These runs use's own PAW data, which differ from the ground state's."}, "notes": ["Spin–orbit coupling is left out, which can move the gradients at and beside Ir. In our tests it moved some heavy elements' by next to nothing, and Bi's in Bi₂Se₃ by over half.", "Where the asymmetry is near 1, the signs and Vzz's axis say little."], "caution": "The crystal's structure or ground state is in some doubt; see the notes after the results.", "structure": {"cell": {"a": 5.419, "c": 7.676}, "sites": [["Sc", "4f", "1/3", "2/3", 0.0599], ["Ir", "6h", 0.8291, 0.6582, 0.25], ["Al", "2a", 0, 0, 0]], "relaxed_in": "r²SCAN", "starting_structure": "a calculated one from the Open Quantum Materials Database"}, "values": {"sites": {"Ir": {"isomer_shift_mm_per_s": 0.89, "quadrupole_splitting_mm_per_s": -5.53, "Vzz_1e21_V_per_m2": -31.9, "asymmetry": 0.89, "Vzz_axis": "at right angles to c"}}}, "ground_state": {"method": "r²SCAN", "program": "dft", "energy_above_hull_meV_per_atom": 84, "magnetic_order": "none"}, "notes_on_the_results": {"notes": ["The parameters are for atoms at rest. Velocities are for the γ ray of 73 keV. The splitting has the sign of eQVzz, for the ground level's tabulated quadrupole moment Q of +751 mb (Stone, IAEA, INDC(NDS)-0833, 2021).", "By Löwdin's projections in the DFT code, Ir's d orbitals hold 8.11 electrons, and dxy + dx²−y² − (dxz + dyz)/2 − dz² is +0.19, with z along the axis of Vzz. These counts move charge from anions to cations, so they compare only between sites with like neighbours, and to about 0.03 electron. A positive imbalance makes Vzz more positive, but uneven p orbitals, which aren't counted, often outweigh it.", "The isomer shift is against Ir metal, from the density at the nucleus by a straight line that is fitted to the measured shifts of 7 sites. So few sites make the known error itself unsure, and five of them are complex ions, which we calculated in salts of our own choice.", "The remaining notes are on the crystal's structure and ground state.", "Another structure of this formula, one from Alexandria in space group Cmmm, lies 55 meV per atom below the crystal."]}, "run_times": {"this_property": ["r²SCAN single point with electric field gradients (12 atoms, 1,296 k-points): 74 s on 4 vCPUs (Intel Xeon).", "r²SCAN single point with electric field gradients on a coarser k-mesh as a check (12 atoms, 567 k-points): 16 s on 4 vCPUs (Intel Xeon).", "r²SCAN single point (12 atoms, 567 k-points): 26 s on 4 vCPUs (Intel Xeon).", "Together these used 7.7 vCPU-minutes."]}}